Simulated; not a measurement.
{"material": "amorphous Si₄₀Hf₃₄Al₂₆ oxide", "family": "amorphous high-κ oxides", "design": {"base": "Hf", "second": "Al", "second_percent": 26, "third": "Si", "third_percent": 40, "fourth": null, "fourth_percent": 0, "nitrogen": 0}, "nominal_atomic_percent": {"Al": 9.06, "Hf": 11.85, "O": 65.16, "Si": 13.94}, "method": "One cell of this glass, which learned potentials quenched from the melt and DFT then relaxed. One cell's values scatter about the glass's. Springs kept the hot anions from pairing. So fast a quench leaves more disorder than a real glass has, and the composition may really crystallise or unmix. VASP then calculated the cells in r²SCAN+rVV10 at one k-point, without spin. A cell counts as relaxed if no force is over 0.15 eV/Å. A learned potential proposes how the ions follow a strain or a field, and directions in which it slides are pinned. That can leave one cell's modulus a fifth too high. The moduli are Voigt's averages, an upper bound. Neighbours are counted within 1.32 times the cation's usual distance to its three nearest anions, and their means are over the cations. The mean bond length averages each kind of bond's median. The formation energy is from the elements' crystals and molecules, whose runs had their own cutoff and k-meshes, with no correction. The electrons' responses are plain r²SCAN's. The spectrum is of independent electrons on a finer mesh, with the empty bands raised by HSE06's shift. Tauc's line is fitted where α is 30,000 to 200,000 per cm, and no gap is given where it ends well below the cells' lowest transitions. The index is at 633 nm, from ε∞ in a finite field, with that spectrum's dispersion.", "check_against_measurements": {"summary": "Against measurements on dense films and bulk glasses of oxides and oxynitrides, this method's mean error, and its root-mean-square error in a change, were: density 1% low and 5% (45 cases); Young's modulus 18% low and 21% (29 cases); index 1% high and 3% (34 cases); dielectric constant κ 3% low and 37% (76 cases); Tauc gap 13% low and 23% (31 cases, and 1 with no value). Over amorphous materials of all sorts, they were 1% high and 2% for 50 bond lengths, and 1% high and 13% for 53 coordination numbers. No formation energy or thermal conductivity was compared.", "properties": {"density": {"bar": "met", "least_change_taken_as_resolved": "12%"}, "Young's modulus": {"bar": "missed, with an error in a change of 21% (23% among films), against a bar of 11% and 64% for predicting no change", "least_change_taken_as_resolved": "26%"}, "refractive index": {"bar": "missed, with an error in a change of 4.1% among films, against a bar of 3.5% and 19% for predicting no change", "least_change_taken_as_resolved": "7%"}, "dielectric constant κ": {"bar": "missed, with an error in a change of 37% (45% among films), against a bar of 15% and 90% for predicting no change", "least_change_taken_as_resolved": "57%"}, "Tauc gap": {"bar": "missed, with an error in a change of 23%, against a bar of 9% and 39% for predicting no change", "least_change_taken_as_resolved": "26%"}, "mean bond length": {"bar": "missed, with an error in a change of 2.7% among films, against a bar of 2% and 22% for predicting no change", "least_change_taken_as_resolved": "4%"}, "mean coordination number": {"bar": "missed, with an error in a change of 13% (15% among films), against a bar of 10% and 69% for predicting no change", "least_change_taken_as_resolved": "17%"}}}, "atoms_in_the_cell": {"Al": 8, "Hf": 12, "O": 64, "Si": 14}, "density_g_per_cm3": 5.213, "youngs_modulus_gpa": 97.366, "mean_coordination": 4.882, "mean_bond_length_angstrom": 1.888, "formation_energy_ev_per_atom": -3.263, "static_dielectric_constant": 9.426, "refractive_index": 1.771, "tauc_gap_ev": 6.092, "bulk_modulus_gpa": 73.629, "shear_modulus_gpa": 38.045, "electronic_dielectric_constant": 3.075, "hse06_gap_between_levels_at_gamma_ev": 5.868, "failures": [], "structure_from_the_learned_potential": {"cubic_cell_side_angstrom": 10.657, "positions_angstrom": {"Al": [[10.255, 3.241, 6.877], [6.691, 7.077, 0.074], [6.843, 8.885, 6.31], [8.438, 4.662, 10.35], [4.602, 9.287, 4.116], [5.202, 1.566, 0.289], [6.628, 9.852, 1.198], [6.977, 9.852, 8.856]], "Hf": [[4.602, 7.439, 7.883], [2.305, 5.032, 8.37], [4.824, 4.976, 10.231], [7.814, 1.432, 2.994], [5.494, 4.217, 3.38], [2.423, 3.597, 1.461], [10.191, 9.289, 7.649], [1.306, 1.371, 9.072], [9.999, 7.126, 5.116], [2.957, 6.618, 4.848], [4.335, 2.622, 7.674], [1.904, 8.006, 10.015]], "O": [[6.565, 1.005, 1.288], [7.768, 9.906, 2.549], [9.833, 8.676, 3.444], [2.142, 3.019, 8.282], [0.63, 0.244, 7.673], [8.268, 8.457, 5.16], [2.872, 8.219, 1.07], [2.236, 10.464, 10.161], [0.404, 7.483, 1.538], [6.073, 9.606, 4.915], [9.982, 0.792, 10.284], [2.483, 2.35, 3.477], [3.399, 0.873, 8.23], [9.448, 6.046, 3.171], [8.564, 5.887, 5.736], [9.671, 5.219, 0.791], [3.951, 5.066, 4.277], [7.713, 7.106, 1.534], [4.351, 4.597, 8.164], [8.708, 0.364, 4.479], [4.405, 4.281, 1.657], [4.088, 7.646, 3.39], [1.652, 8.98, 3.493], [3.237, 8.824, 5.425], [5.708, 9.237, 7.729], [6.146, 7.128, 6.32], [7.421, 2.72, 4.408], [5.023, 10.651, 10.065], [6.322, 4.538, 5.659], [9.526, 1.759, 2.121], [1.057, 6.351, 4.618], [3.333, 8.864, 8.706], [7.294, 4.458, 2.392], [7.708, 0.785, 9.011], [8.165, 9.305, 7.584], [5.24, 9.185, 1.976], [8.37, 2.956, 10.304], [5.191, 2.262, 3.446], [2.696, 4.368, 10.375], [0.521, 8.915, 5.803], [0.323, 4.804, 7.406], [3.338, 2.538, 5.928], [0.853, 6.28, 9.285], [0.179, 8.756, 9.38], [10.112, 2.36, 8.449], [0.658, 2.802, 5.567], [10.148, 7.233, 7.211], [1.759, 0.492, 5.169], [1.221, 5.005, 2.183], [3.779, 0.024, 3.533], [5.861, 6.804, 9.154], [0.344, 10.254, 1.642], [1.127, 2.118, 0.695], [8.872, 5.575, 8.914], [8.555, 3.281, 6.668], [3.762, 1.706, 1.37], [6.086, 2.261, 6.818], [3.344, 6.553, 9.43], [3.042, 6.404, 6.833], [5.077, 6.785, 0.938], [5.076, 2.867, 9.81], [7.047, 8.919, 10.404], [6.808, 5.199, 10.595], [6.779, 6.325, 3.885]], "Si": [[6.998, 6.015, 5.494], [0.455, 8.87, 2.433], [10.586, 1.088, 1.127], [7.161, 3.093, 5.965], [1.815, 9.57, 5.024], [7.834, 5.958, 2.63], [3.619, 10.357, 9.304], [8.897, 1.761, 9.428], [10.571, 5.896, 1.889], [2.019, 2.098, 5.126], [4.276, 7.899, 1.771], [8.489, 9.531, 3.959], [10.233, 6.001, 8.266], [3.85, 1.482, 2.99]]}}, "structure_relaxed_by_dft": {"cubic_cell_side_angstrom": 10.634, "positions_angstrom": {"Al": [[10.246, 3.231, 6.862], [6.684, 7.063, 0.072], [6.822, 8.875, 6.297], [8.417, 4.651, 10.337], [4.59, 9.266, 4.117], [5.205, 1.565, 0.266], [6.637, 9.837, 1.193], [6.935, 9.838, 8.838]], "Hf": [[4.575, 7.416, 7.858], [2.29, 5.03, 8.348], [4.81, 4.977, 10.206], [7.77, 1.456, 2.989], [5.523, 4.168, 3.39], [2.446, 3.595, 1.458], [10.155, 9.278, 7.633], [1.312, 1.375, 9.056], [9.982, 7.111, 5.106], [2.953, 6.587, 4.823], [4.32, 2.628, 7.658], [1.887, 7.991, 10.01]], "O": [[6.571, 1.011, 1.259], [7.757, 9.908, 2.548], [9.817, 8.678, 3.443], [2.14, 3.021, 8.247], [0.633, 0.249, 7.656], [8.248, 8.44, 5.153], [2.861, 8.203, 1.085], [2.234, 10.436, 10.149], [0.399, 7.473, 1.527], [6.065, 9.607, 4.899], [9.955, 0.786, 10.276], [2.482, 2.342, 3.449], [3.384, 0.88, 8.216], [9.437, 6.031, 3.171], [8.543, 5.88, 5.745], [9.661, 5.202, 0.788], [3.97, 5.043, 4.26], [7.691, 7.092, 1.542], [4.336, 4.608, 8.134], [8.666, 0.398, 4.485], [4.43, 4.25, 1.655], [4.099, 7.63, 3.389], [1.661, 8.922, 3.5], [3.242, 8.796, 5.431], [5.675, 9.217, 7.709], [6.108, 7.127, 6.289], [7.339, 2.772, 4.393], [5.031, 10.623, 10.017], [6.291, 4.532, 5.725], [9.499, 1.762, 2.13], [1.055, 6.313, 4.611], [3.311, 8.84, 8.682], [7.306, 4.415, 2.369], [7.696, 0.78, 8.98], [8.125, 9.281, 7.571], [5.239, 9.183, 1.963], [8.344, 2.948, 10.288], [5.192, 2.202, 3.41], [2.699, 4.354, 10.344], [0.518, 8.896, 5.798], [0.312, 4.797, 7.391], [3.342, 2.52, 5.901], [0.84, 6.273, 9.272], [0.172, 8.75, 9.359], [10.103, 2.365, 8.444], [0.662, 2.813, 5.538], [10.131, 7.226, 7.199], [1.742, 0.488, 5.14], [1.247, 5.01, 2.175], [3.738, 10.629, 3.507], [5.839, 6.794, 9.14], [0.374, 10.25, 1.655], [1.129, 2.128, 0.691], [8.834, 5.571, 8.901], [8.546, 3.249, 6.645], [3.755, 1.689, 1.335], [6.072, 2.223, 6.816], [3.326, 6.545, 9.414], [3.017, 6.39, 6.809], [5.064, 6.775, 0.932], [5.058, 2.861, 9.765], [7.042, 8.897, 10.38], [6.792, 5.189, 10.584], [6.763, 6.258, 3.88]], "Si": [[6.977, 5.995, 5.502], [0.465, 8.857, 2.431], [10.568, 1.099, 1.136], [7.134, 3.085, 5.976], [1.816, 9.541, 5.023], [7.828, 5.925, 2.619], [3.609, 10.329, 9.277], [8.881, 1.758, 9.41], [10.559, 5.884, 1.888], [2.017, 2.093, 5.099], [4.276, 7.895, 1.771], [8.471, 9.53, 3.961], [10.198, 5.992, 8.251], [3.834, 1.448, 2.954]]}}, "run_times": ["melt and quench on the learned potential PET-MAD-S 1.6 (with VASP's single points, to correct its pressure), 6 runs (98 to 103 atoms): 6,500 to 10,421 s each on 4 vCPUs (AMD EPYC).", "r²SCAN+rVV10 relaxation in VASP, 6 runs (98 to 103 atoms): 307 to 610 s each on 16 vCPUs (AMD EPYC, Intel Xeon).", "r²SCAN response to a field in VASP, 4 runs (98 to 103 atoms): 686 to 1,679 s each on 16 vCPUs (AMD EPYC, Intel Xeon).", "r²SCAN+rVV10 force constants in VASP, 4 runs (98 to 103 atoms): 458 to 1,043 s each on 16 vCPUs (AMD EPYC, Intel Xeon).", "r²SCAN+rVV10 elastic constants in VASP, 5 runs (98 to 103 atoms): 660 to 1,225 s each on 16 vCPUs (AMD EPYC, Intel Xeon).", "HSE06 levels in VASP, 4 runs (98 to 103 atoms): 114 to 229 s each on 16 vCPUs (AMD EPYC, Intel Xeon).", "r²SCAN optical spectrum in VASP, 4 runs (98 to 103 atoms): 361 to 1,085 s each on 16 vCPUs (AMD EPYC, Intel Xeon).", "r²SCAN+rVV10 elastic constants in VASP, with no result: 1,085 s on 16 vCPUs (Intel Xeon)."]}